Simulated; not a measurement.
{"formula": "NbNi5Pt6", "space_group": "Cmmm", "property": "magnetocrystalline anisotropy and orbital moments", "method": {"name": "r²SCAN with spin–orbit coupling, in the projected form, by second variation, summed by tetrahedra", "program": "dft", "known_error": "On 20 ferromagnetic metals in our tests, given their measured structures and orders, it had the measured easy direction for 16 and the anisotropy constant within a factor of two for 10, but another order can reverse its sign. r²SCAN has no unique form for spins that can tilt. On 60 random magnets with small cells, in the DFT code but with smearing, older PAW data and coarser k-meshes, the spin–orbit part in its multicollinear form, which we trust less, differed from the projected form's by a median of 21%, and had the other sign for 6. In the projected form, second variation came within 10% of self-consistent runs for 56 of the 58 of those that had both."}, "notes": ["The anisotropy field is 2K/M, the magnetic hardness is √(K/μ₀M²), and the bound on the energy product is for a coercivity as large as that field.", "With so heavy an element, second variation can be a third off a self-consistent result.", "The anisotropy is for 0 K, and includes the dipolar energy. We haven't tested the orbital moments against measurements.", "An element's sites are numbered as they come in the structure.", "The remaining notes are on the crystal's structure and ground state.", "r²SCAN can give a metal moments that are too large, or that the real one lacks, and can choose the wrong order."], "structure": {"cell": {"a": 3.849, "b": 11.504, "c": 7.374}, "sites": [["Nb", "2a", 0, 0, 0], ["Ni", "2d", 0, 0, 0.5], ["Ni", "4i", 0, 0.3331, 0], ["Ni", "4j", 0, 0.3399, 0.5], ["Pt", "4l", 0, 0.5, 0.2503], ["Pt", "8n", 0, 0.1687, 0.2551]], "relaxed_in": "r²SCAN", "starting_structure": "a calculated one from the Alexandria database"}, "values": {"anisotropy_constant_MJ_per_m3": 1.35, "anisotropy_energy_meV_per_magnetic_atom": 0.28, "easy_axis": "a", "hard_axis": "b", "direction_is_clear_of_the_k_point_error": true, "anisotropy_field_T": 10, "magnetic_hardness_parameter": 4.0, "bound_on_the_energy_product_kJ_per_m3": 21, "spin_magnetisation_T": 0.33, "orbital_moments_μB": {"spins along a": {"Nb": -0.015, "Ni1": 0.026, "Ni2": 0.004, "Ni3": 0.031, "Pt1": 0.055, "Pt2": 0.05}, "spins along c": {"Nb": -0.017, "Ni1": 0.068, "Ni2": 0.006, "Ni3": 0.048, "Pt1": 0.039, "Pt2": 0.048}}}, "ground_state": {"method": "r²SCAN", "program": "dft", "energy_above_hull_meV_per_atom": 13, "magnetic_order": "ferromagnetic"}, "notes_on_the_results": {"notes": ["Spin–orbit coupling is added to the collinear state by second variation. In r²SCAN the spin moments within atomic spheres are Nb −0.13, Ni1 0.90, Ni2 0.62, Ni3 0.92, Pt1 0.16, Pt2 0.20 μB.", "The easiest direction is a. Spins along c cost 0.276 meV per magnetic atom more, and along b, the hardest, 0.379. The barrier between the first two is K = 1.35 MJ/m³, to within about 0.20 from the k-points and how they are summed.", "In meV per magnetic atom, the energy along c less that along a is made of +0.355 from spin–orbit coupling in second variation with smearing, −0.082 from removing the smearing and +0.002 from the dipolar fields between the atoms (without a sample's shape). Half the change in each element's spin–orbit energy is Nb +0.011, Ni −0.299, Pt +0.666. That splits what two elements cause together equally between them, and would add up to the first part if second order were exact.", "Orbital moments are means over a site's atoms, projected on orthogonalised (Löwdin) atomic orbitals, in second variation, and positive where parallel to the atom's spin.", "The dipolar part is summed over the spin density of the run without spin–orbit coupling. It leaves out each atom's field on itself, taking an atom to be all the points that lie nearest to it.", "In its projected form, r²SCAN sees the spin density only along the direction that is being tested, so a tilt of the spins away from that direction has no exchange field.", "By the DFT code's own check, the state without spin–orbit coupling may be unstable. No lower one was sought, and it could have another anisotropy.", "The finest k-mesh has 8,100 points. The directions' energies are summed on it by tetrahedra, which have no smearing but converge more slowly with the k-mesh. The density, the spin and orbital moments and the elements' shares have a Gaussian smearing of 0.1 eV. The PAW data and the cutoff, of 627 eV, are the defaults of the DFT code."]}, "run_times": {"this_property": ["r²SCAN single point (12 atoms, 300 k-points, spin-polarised): 36 s on 8 vCPUs (Intel Xeon).", "NumPy and SciPy, dipolar sum over the spin density: 5 s on 8 vCPUs (Intel Xeon).", "r²SCAN single point with force-theorem magnetic anisotropy, continued from the converged state, 2 runs (12 atoms, 300 k-points, spin-polarised): 5.4 min (2,400-point k-mesh for the non-self-consistent bands) and 12 min (8,100-point k-mesh for the non-self-consistent bands) on 8 vCPUs (Intel Xeon).", "Together these used 2.4 vCPU-hours."]}}